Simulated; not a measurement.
{"formula": "Zn4Se3S", "space_group": "R3m", "property": "core-level shift in X-ray photoemission", "of": {"line": "Se 3d", "reference": "2H-NbSe₂, in space group 194"}, "method": {"name": "r²SCAN without spin–orbit coupling, with a core electron taken out of one atom in a supercell of 128 atoms, and the valence electrons relaxed (ΔSCF). Our own script subtracts the reference crystal's result", "program": "VASP 6.6.1, with our DFT code and pydefect 0.10.1 for a charged supercell's images", "known_error": "In our tests on 31 lines of mostly covalent crystals with a gap and no oxygen or halogen, it missed the measured shifts by 0.3 eV on average, usually too high, and by about 0.9 in diamond, AlN and ZnS, while in ionic oxides most shifts were about 1 eV too high."}, "notes": ["The hole leaves the supercell charged. The screening part includes a correction of +0.24 eV for its periodic images, with the electrons' permittivity of 6.1 to 6.2 that our DFT code gives in r²SCAN.", "Counted from the valence band's top, as the known error's measurements of such crystals are too, a shift tells as much of that top as of the atom's charge. Counted from the Fermi level, as most spectra are, the line would lie higher by up to that top's real distance from the conduction band. The top is r²SCAN's, whose error differs between kinds of state, so a small shift between two crystals with unlike tops may be the functional's.", "The sites of Se are numbered as the structure lists them, and a value without a site is the mean over its atoms.", "A positive shift is a higher binding energy than the reference's. The initial-state part is from the level's depth in the ground state, and the screening part is positive where the hole is screened less well than in the reference. Satellites, vibrations and surfaces are left out.", "The level's depth is from the crystal's own cell, and the screening part from two runs of the supercell with the same settings, with the hole and without. There the hole's atom is a species of its own, and the others may have softer PAW files.", "The reference was calculated at its measured structure.", "The remaining notes are on the crystal's structure and ground state.", "The gap in r²SCAN is typically 20 to 30% too narrow, by our tests."], "structure": {"cell": {"a": 3.957, "c": 38.791}, "sites": [["Zn", "3a", 0, 0, 0], ["Zn", "3a", 0, 0, 0.2482], ["Zn", "3a", 0, 0, 0.4966], ["Zn", "3a", 0, 0, 0.7448], ["Se", "3a", 0, 0, 0.3114], ["Se", "3a", 0, 0, 0.5598], ["Se", "3a", 0, 0, 0.8081], ["S", "3a", 0, 0, 0.0602]], "relaxed_in": "r²SCAN", "starting_structure": "a calculated one from the Alexandria database"}, "values": {"binding_energy_from_the_valence_band_top_eV": 53.49, "binding_energy_shift_eV": 0.39, "initial_state_part_eV": -0.45, "screening_part_eV": 0.84, "binding_energy_from_the_valence_band_top_by_site_eV": {"Se1": 53.49, "Se2": 53.49, "Se3": 53.48}, "binding_energy_shift_by_site_eV": {"Se1": 0.39, "Se2": 0.39, "Se3": 0.38}, "initial_state_part_by_site_eV": {"Se1": -0.45, "Se2": -0.44, "Se3": -0.46}, "screening_part_by_site_eV": {"Se1": 0.85, "Se2": 0.83, "Se3": 0.84}, "counted_from": "the valence band's top", "reference_counted_from": "the Fermi level"}, "ground_state": {"method": "r²SCAN", "program": "our DFT code", "energy_above_hull_meV_per_atom": 9, "magnetic_order": "none"}, "run_times": {"this_property": ["Our DFT code, r²SCAN DFPT permittivity and Born charges with their ground state (8 atoms, 121 k-points, further k-points of its own for the field's response): 27 s on 16 vCPUs (AMD EPYC).", "pydefect, image-charge correction: 2 s on 4 vCPUs (AMD EPYC).", "Its runs, timed or not, include those on its reference."]}}